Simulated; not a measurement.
{"formula": "Y5Si4", "space_group": "Pnma", "property": "dilute substitutional solute", "of": {"solute": "As"}, "method": {"name": "r²SCAN supercell, relaxed in a fixed cell and corrected for its strain", "program": "dft", "known_error": "In pure non-magnetic metals, plain r²SCAN missed 22 measured heats of solution by 0.13 eV on average and up to 0.5, 32 changes of volume by 0.6 Å³ and up to 3.8, with transition metals' the worst, and 18 bindings with a vacancy by 0.07 eV and up to 0.2, and all three heats at saturation were 0.3 to 0.7 eV too high; no compound was checked; no magnet was checked in this functional."}, "notes": ["An element's sites are numbered in the order in which the structure lists them."], "caution": "The crystal's structure or ground state is in some doubt; see the notes after the results.", "values": {"replaces": "Si", "site": ["Si", "4c", 0.0173, 0.25, 0.6012], "heat_of_solution_from_its_element_eV": -2.54, "chemical_potential_of_the_replaced_atom_for_that_heat_from_its_element_eV": -1.37, "heat_of_solution_at_saturation_eV": 0.65, "change_of_volume_Å3_per_solute_atom": 1.4}, "structure": {"cell": {"a": 7.468, "b": 14.657, "c": 7.683}, "sites": [["Y", "4c", 0.1411, 0.25, 0.0099], ["Y", "8d", 0.0333, 0.598, 0.6835], ["Y", "8d", 0.1862, 0.622, 0.1788], ["Si", "4c", 0.0173, 0.25, 0.6012], ["Si", "4c", 0.2561, 0.25, 0.375], ["Si", "8d", 0.1406, 0.0416, 0.9743]], "relaxed_in": "r²SCAN", "starting_structure": "a calculated one from the Materials Project"}, "ground_state": {"method": "r²SCAN", "program": "dft", "energy_above_hull_meV_per_atom": 12, "magnetic_order": "ferromagnetic", "kind_of_order_is_decided_in_this_method": false}, "notes_on_the_results": {"notes": ["One atom of As took the place of one of Si or Y in a ferromagnetic supercell of 72 atoms that repeats every 10.7 Å, and the atoms were relaxed in the fixed cell. Each of six unlike sites was calculated.", "Its heat of solution on Si1 is −2.54 eV, counted from black As (space group Cmce, not its usual form), so dissolving it gives off heat. That is for the growth of the host that favours the solute most, with a chemical potential, counted from the element at 0 K, of −1.37 eV for Si, in equilibrium with solid Y₅Si₃ from the Materials Project and solid YSi from the Materials Project. The heat would be −2.51 eV on Si2, −2.45 eV on Si3, 0.60 eV on Y1, 1.06 eV on Y2 and 1.47 eV on Y3, in the growth that favours each. At saturation the heat on Si1 is 0.65 eV, with chemical potentials, counted from the elements at 0 K, of −3.20 eV for As and −1.37 eV for Si, in equilibrium with solid YSi from the Materials Project and solid YAs from the Materials Project. The higher the heat at saturation, the less dissolves.", "With the As on Si1, relaxing moves the nearest atoms: 1 Si by 0.21 Å outwards; 5 Y by between 0.04 Å inwards and 0.06 Å outwards. The As ends 0.20 Å off the site, and as nearest neighbours has 8 Y at 2.87 to 3.23 Å and 1 Si at 2.89 Å. By the cell's stress and the host's bulk modulus, each atom of As would swell the crystal by 1.4 Å³, or 6% of a mean atom's volume. The As has next to no moment. It changes the crystal's net moment by −2.59 μB.", "On Si2 the As would change the volume by +0.8 Å³, and has 8 Y at 2.88 to 3.20 Å and 1 Si at 2.88 Å. On Si3 it would change the volume by −1.5 Å³, and has 7 Y at 2.78 to 3.21 Å and 1 Si at 3.01 Å. On Y1 it would change the volume by −0.3 Å³, ends 0.85 Å off the site, and has 1 Si at 2.40 Å. On Y2 it would change the volume by +7.0 Å³, ends 1.43 Å off the site, and has 1 Si at 2.38 Å.", "No site between the atoms was calculated. Each cell was relaxed again after the As had been pushed 0.3 Å off its place, so that no symmetry could hold it. That gained no more than 0.02 eV. A lower form may still have been missed. Zero-point motion and the entropy of vibrations are left out.", "The remaining notes are on the crystal's structure and ground state.", "The magnetic order is undecided, since the lowest states are too close to rank with confidence. DFT often gives a metal weak moments that the real one lacks, so this one's may not be real."]}, "run_times": {"this_property": ["Choice of a supercell: 2 s on 16 vCPUs (AMD EPYC).", "r²SCAN single point (36 atoms, 216 k-points, spin-polarised): 2.5 min on 16 vCPUs (AMD EPYC).", "r²SCAN single point, 8 runs (spin-polarised): from 1.9 min (36 atoms, 216 k-points) to 19 min (72 atoms, 108 k-points) on 16 vCPUs (AMD EPYC), summing to 86 min.", "r²SCAN relaxation in a fixed cell, 18 runs (72 atoms, 16 k-points, spin-polarised): from 3.3 min (4 steps) to 8.2 min (12 steps) on 16 vCPUs (AMD EPYC), summing to 85 min.", "Together these used 46 vCPU-hours.", "Its runs, timed or not, include those on the perfect crystal, but not any shared ones behind its elements' energies and its competing phases."]}}